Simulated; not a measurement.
{"formula": "LiTcO4·3H2O", "space_group": "P6_3mc", "property": "band gap under pressure", "method": {"name": "r²SCAN+rVV10, from cells of slightly less and more volume with the shape and atoms relaxed, at 0 K", "program": "dft", "known_error": "In our tests of r²SCAN on nine mostly stiff crystals without moments, the gap's dE/d ln V was on average 1.0 eV from the measured one and its dE/dP 7 meV per GPa, though a soft crystal's error per GPa can be many times that."}, "notes": ["Its molecules, chains or layers are only weakly bound to one another, so the modulus, and any slope per GPa, is rough.", "The remaining notes are on the crystal's structure and ground state.", "The gap in r²SCAN+rVV10 is typically 20 to 30% too narrow, by our tests."], "caution": "Some of these results are doubtful; see the notes after them.", "structure": {"cell": {"a": 7.782, "c": 5.3}, "sites": [["Li", "2a", 0, 0, 0], ["Tc", "2b", "1/3", "2/3", 0.2021], ["O", "2b", "1/3", "2/3", 0.8808], ["O", "6c", 0.1216, 0.8784, 0.7498], ["O", "6c", 0.454, 0.546, 0.3062], ["H", "12d", 0.0667, 0.3314, 0.7543]], "relaxed_in": "r²SCAN+rVV10", "starting_structure": "a calculated one from the Materials Project"}, "values": {"gap_slope_with_pressure_meV_per_GPa": -101, "gap_slope_with_log_volume_eV": 2.6, "least_direct_gap_slope_with_log_volume_eV": null, "hydrostatic_bulk_modulus_GPa": 25.8}, "ground_state": {"method": "r²SCAN+rVV10", "program": "dft", "energy_above_hull_meV_per_atom": 0, "band_gap_eV": 3.92, "magnetic_order": "none"}, "notes_on_the_results": {"notes": ["With 2% less and more volume (steps of 0.02 in ln V), and the shape and atoms relaxed, the pressure changes by +0.55 and −0.49 GPa, which is a bulk modulus of 25.8 GPa. Each 1% of volume changes a by 0.19% and c by 0.62%.", "The r²SCAN+rVV10 gap changes by −56 meV when squeezed and by +48 meV when stretched, so dE/d ln V is 2.60 eV and dE/dP is −100.6 meV per GPa.", "The least direct gap changes by −72 meV when squeezed and by +45 meV when stretched. Those make no single slope. The squeezed side alone gives a dE/d ln V of 3.60 eV and the stretched side 2.27, and neither counts as a result."]}, "run_times": {"this_property": ["r²SCAN+rVV10 relaxation in a fixed cell, 5 runs (30 atoms, 175 k-points): from 10 s (1 step) to 29 s (6 steps) on 16 vCPUs (AMD EPYC), summing to 86 s.", "r²SCAN+rVV10 single point with band energies, 3 runs (30 atoms, 45 k-points): from 9 s (bands at 28 k-points) to 11 s (bands at 27 k-points) on 16 vCPUs (AMD EPYC), summing to 29 s.", "Together these used 31 vCPU-minutes."]}}